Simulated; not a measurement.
{"formula": "MgHgSn2P4", "space_group": "I-4", "property": "point defect", "of": {"defect": "Hg vacancy"}, "method": {"name": "r²SCAN+rVV10 supercell at one k-point, searched from several starting structures in PBEsol, corrected for its size, and set against HSE06's band edges", "program": "VASP 6.6.1, with our DFT code for the band edges and the permittivity, and pydefect 0.10.1 for the correction"}, "notes": ["Charges from +2 to −2 were calculated, in a supercell of 48 atoms whose images lie 10.9 Å apart. There, at one mean-value k-point, away from Γ, VASP relaxed 20 defect structures with PBEsol, and then, with r²SCAN+rVV10, the best at each charge that the defect held. A relaxation stops, often at its first step in the second functional, once it is predicted to gain under 4 meV more in the first or 8 meV in the second, and that gain is counted. One that runs out of steps may have up to 50 meV left. The size correction (after Kumagai and Oba) uses a static permittivity of 13.6 to 13.9 by axis.", "At a charge of 0 or above, the vacancy's holes can bond the anions around it in many ways. So further starting structures brought those anions together, or moved one towards the empty site. The most promising new structures, if any, were also relaxed in r²SCAN+rVV10, and count where it finds them clearly lower. A still lower one isn't ruled out.", "The remaining notes are on the crystal's structure and ground state.", "Without spin–orbit coupling, a narrow gap in r²SCAN+rVV10 of a compound of Sb, Te, Hg or Tl can be too wide as well as too narrow."], "caution": "Some of these results are doubtful; see the notes after them.", "structure": {"cell": {"a": 5.889, "c": 11.505}, "sites": [["Mg", "2a", 0, 0, 0], ["Hg", "2c", 0, 0.5, 0.25], ["Sn", "2b", 0, 0, 0.5], ["Sn", "2d", 0, 0.5, 0.75], ["P", "8g", 0.2457, 0.2527, 0.6237]], "relaxed_in": "r²SCAN+rVV10", "starting_structure": "a calculated one from the Open Quantum Materials Database"}, "values": {"host_band_gap_eV": 1.35, "stable_charges": [2, 1, -2], "further_charges_may_be_stable": true, "transition_levels": [{"charges": "+2/+1", "above_valence_band_eV": 0.41, "below_conduction_band_eV": 0.93}, {"charges": "+1/-2", "above_valence_band_eV": 0.59, "below_conduction_band_eV": 0.76}], "formation_energy_with_fermi_level_at_valence_band_top_eV": {"+2": 1.39, "+1": 1.8, "0": 2.42, "-2": 3.57}, "formation_energy_with_fermi_level_in_mid_gap_eV": 2.22, "growth_for_these_energies": {"favours_the_defect": "most", "chemical_potentials_from_elements_at_0_K_eV": {"Hg": 0.0}, "in_equilibrium_with": ["the phases into which the crystal would decompose, in its place", "elemental Hg"]}, "unpaired_electrons": {"+2": 0, "+1": 1, "-2": 0}, "capture_of_a_carrier": {"charge_before": 1, "captures": "electron", "zero_phonon_line_eV": 0.74, "relaxation_energy_eV": 0.31, "mean_phonon_energy_meV": 21, "huang_rhys_factor": 15.1, "classical_barrier_to_nonradiative_capture_eV": 0.14, "emission_peak_if_radiative_eV": 0.42, "emission_width_at_300_K_eV": 0.31}}, "ground_state": {"method": "r²SCAN+rVV10", "program": "our DFT code", "energy_above_hull_meV_per_atom": 43, "magnetic_order": "none"}, "notes_on_the_results": {"notes": ["Aligned by the mean electrostatic potential, HSE06's valence-band top lies 0.23 eV below r²SCAN+rVV10's, and its conduction-band bottom 0.13 eV above r²SCAN+rVV10's, whose gap is 0.98 eV with the supercell's settings. These values leave out spin–orbit coupling, which narrows the ground state's gap by 0.02 eV. Unless it is said below, a deep level stays put while those edges move, so its depth changes by that edge's shift.", "The level (+1/−2) takes more than one electron at once (negative U), and there the charge 0 lies 0.02 eV higher and −1 lies 0.46 eV higher by a hydrogen-like estimate.", "At a charge of −2, its 4 nearest P (at first 2.56 Å away) move about 0.3 Å inwards. At a charge of +1, with one unpaired electron and 54% of the atoms' spin on two Sn and one P, one P atom nearby moves 2.7 Å, into the empty site, and then has 3 P at 2.26 to 2.32 Å. At a charge of +2, one P atom nearby moves 2.7 Å, into the empty site, and then has 3 P at 2.27 to 2.31 Å.", "At a charge of 0 it or the atoms near it can rearrange, but the best such structure that was found misses being stable by 0.02 eV where it comes nearest: one P atom nearby moves 2.6 Å, into the empty site, and then has 3 P at 2.25 to 2.32 Å.", "These energies put the crystal 43 meV per atom above its competing phases of other formulas, so it is taken as level with them, which narrows the chemical potentials' range or fixes them.", "At a charge of +1 the defect can capture an electron from the conduction-band bottom, which frees 0.74 eV. The atoms then move, by 5.3 amu^½ Å in mass-weighted distance, and give 0.31 eV to phonons, so the emission peaks at 0.42 eV. Of that relaxation, 0.03 eV is the correction for the cell's size, mostly for the ions' polarisation beyond it. The motion and its forces are only those within the cell. By the forces that set off that motion, the phonons' mean energy is 21 meV, and so the Huang–Rhys factor is 15. That makes the band 0.19 eV wide at half its height in the cold, and 0.31 eV at 300 K. The two states' parabolas cross 0.14 eV up, which is the classical barrier to capture without light. Any error in HSE06's gap passes into these energies. This capture is at the level (+1/0), 0.61 eV above the valence-band top and 0.74 eV below the conduction-band bottom. That isn't among the levels above, since the state at a charge of 0 misses being stable by 0.02 eV where it comes nearest. In that state, one P atom nearby moves 2.6 Å, into the empty site, and then has 3 P at 2.25 to 2.32 Å. Stiff modes rule the phonons' mean energy, so the Huang–Rhys factor is a lower bound. In our tests in GaN, this method's emission peaks were 0.15 to 0.9 eV too low.", "With the Fermi level at the valence-band top, Mg on Hg's site and a distant vacancy of Mg together cost 0.5 eV less, so there this vacancy may turn into such a pair.", "At a charge of +1 and +2 it has in effect become P on Hg's site beside a vacancy of P. No barrier to that change was calculated, so a plain vacancy may persist, with other levels. Only the nearest neighbours are listed, so longer bonds may be left out."], "on_the_method": {"known_error": "This sort of defect wasn't checked systematically, but donors' levels deeper than 0.1 eV were 0.4 eV from measured ones on average, and anion vacancies' 0.6 eV; formation energies were 0.5 eV off for Schottky and Frenkel pairs, nearly all in halides, and a like calculation of neutral oxygen vacancies was 0.8 eV off."}}, "run_times": {"this_property": ["Our DFT code, r²SCAN single point, 2 runs (8 atoms): 6 s (4×4×4 k-mesh) and 10 s (200 k-points) on 4 vCPUs (AMD EPYC).", "Our DFT code, r²SCAN single point with band energies, 2 runs (8 atoms, 4×4×4 k-mesh): 6 s (bands at 18 k-points) and 11 s (bands at 62 k-points) on 4 vCPUs (AMD EPYC).", "Our DFT code, HSE06 single point with band energies (8 atoms, 75 k-points, bands at 2 k-points): 27 s on 16 vCPUs (AMD EPYC 9R45).", "Our DFT code, r²SCAN single point with band energies (8 atoms, 5×5×5 k-mesh, bands at 4 k-points): 28 s on 4 vCPUs (AMD EPYC 7R43).", "Our DFT code, r²SCAN DFPT Γ-point phonons, permittivity and Born charges with their ground state (8 atoms, 128 k-points, 9×9×9 k-mesh for the density and further k-points of its own for the field's response): 85 s on 16 vCPUs (Intel Xeon).", "pydefect, finite-size charge corrections, 19 runs: 1 to 3 s each on 4 vCPUs (AMD EPYC), summing to 37 s.", "Its runs, timed or not, include those on the perfect crystal, and any on an element, but not those behind its hull of competing phases."]}}